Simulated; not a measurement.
{"title": "H₂O breaking the last Si–N back bond of (*N)SiF₃, on β-Si₃N₄(0001) with 6.0 F and 6.0 NH per nm² (after 2 HF)", "sort": "cleavage of the last back bond", "process": "chemical etching, by neutral molecules or atoms in a vacuum, with no ions, light or solvent", "equation": "(*N)SiF₃ + H₂O(g) → *NH + SiF₃(OH)(g)", "notation": "A star marks an atom that is bound to the rest of the solid, a dot a dangling bond, and (g) one molecule or atom in the gas.", "surface": "β-Si₃N₄(0001) with 6.0 F and 6.0 NH per nm². The surface had already been through (*N)₂(*NH)SiF + HF(g) → (*N)₂SiF₂···*NH₂. Then came (*N)₂SiF₂ + HF(g) → (*N)SiF₃ + *NH. Each earlier step gave the lowest such product that a search found, whatever its barrier.", "molecules": ["H₂O, water"], "series": [{"series": "A molecule breaks one of a surface atom's bonds (the proton's relay: none; the surface: β-Si₃N₄(0001) with 6.0 F and 6.0 NH per nm²; the site: 1; the bond: to *N (a back bond); the atom's end groups: F₃; the atom's bonds to the solid: 1; the earlier steps: 2 × HF)", "what_changes": "the etchant", "here": "H₂O"}, {"series": "A molecule breaks one of a surface atom's bonds (the etchant: H₂O; the proton's relay: none; the atom's end groups: F₃; the atom's bonds to the solid: 1; the earlier steps: 2 × HF; the kind of bond: one to the solid)", "what_changes": "the surface and its site", "here": "β-Si₃N₄(0001) with 6.0 F and 6.0 NH per nm²; site 1; (*N)SiF₃; bond to *N (a back bond)"}, {"series": "A molecule breaks one of a surface atom's bonds (the etchant: H₂O; the proton's relay: none; the surface: β-Si₃N₄(0001) with 6.0 F and 6.0 NH per nm²; the site: 1; the atom's end groups at first: F; the kind of bond: one to the solid; the earlier steps' gas: HF)", "what_changes": "the number of earlier steps on that atom, and where an atom has unlike bonds the one that breaks", "here": "2, (*N)SiF₃, bond to *N (a back bond)"}], "method": {"slab": "The slab was cut from the bulk crystal, with five atomic planes. Its lowest layers are held at the bulk's places, and their cut bonds are capped with H. Its top was annealed with the learned potential PET-MAD-S 1.6, and r²SCAN+rVV10 then chose among several forms. For this record DFT relaxed all but the 60 held atoms of the slab's 145 (Si₄₅N₆₀H₂₉F₁₁), in a periodic cell of 13.16 by 13.16 Å at 120° (1.50 nm²) that is 25 Å high. The cell's sides and the held atoms' places were set beforehand, with our DFT code, another plane-wave PAW code.", "dft": "Plane-wave PAW DFT in VASP 6.6.1, with a cutoff of 500 eV, the Γ point alone, Gaussian smearing of 0.01 eV and a dipole correction. Each gas is one molecule in a box, at the same cutoff. The PAW datasets are VASP's F_GW_new, H_GW, N_GW_new, O_GW_new and Si, whose projectors are applied in real space on slabs. Structures were converged on r²SCAN+rVV10's own forces, to 0.03 eV/Å unless a doubt says otherwise, by our optimiser, in which a learned potential only chooses the next point. Each energy is then a single point from a fresh start, with its total moment held at a whole number. Where a closed shell on a slab had orbitals that polarise easily, or a narrow gap, a start with opposed moments was tried too, and a triplet if that won, if the gap was narrow or, in r²SCAN+rVV10, if one atom had filled and empty levels close together. A molecule with a small gap was tried at other total moments. Other methods began from r²SCAN+rVV10's moments, and on a slab kept an open shell's total. The lowest state is given, and that search can miss a lower one. The values in HSE06-D3(BJ), rev-vdW-DF2 and RPBE are such single points on r²SCAN+rVV10's structures, and not those methods' own minima or saddles. RPBE has no dispersion term, so can put a state that dispersion binds, as it does a large adsorbed molecule, far too high. Short launches in RPBE start each run, seed its spins, and print the charges of r²SCAN+rVV10's orbitals, which they then hold still. Their energies and forces, of which VASP can warn, aren't used. HSE06's exact exchange is on VASP's coarser grid (PRECFOCK = Fast), which by an estimate puts about 1% of such cases off by 0.02 to 0.05 eV, or over 10% of a small value.", "search": "Paths were searched with the potential PET-MAD (PET-MAD-S 1.6, learned from r²SCAN without spin), with D3(BJ) added. From 1 choice of reacting atoms it relaxed 97 poses with the bonds half made, tried to climb from 3 of them to saddles, and drove the bonds from 10 other starts, and found 13 paths, repeats included. 2 of the lowest paths were then tried in DFT. The record gives one that runs downhill from the gas if there is one, and otherwise the lowest, preferring those without side reactions. Each saddle has a negative curvature in DFT, and was followed down on both sides. A lower path, or another reaction altogether, may exist. Any barrier between the gas and the path's start wasn't searched for in DFT. Beside those counts, a second search from 23 new starts, with another learned potential, offered DFT one further path. The path that is given came from it. The lowest product was also sought by a second search, from new starts.", "clusters": "A value “on a cluster” is the slab's in HSE06-D3(BJ), plus the named method's less HSE06-D3(BJ)'s on H8F3NOSi3, which is cut from each structure around the reacting atoms, with H on its 6 cut bonds. A gas is its own cluster. Those runs are PySCF's, all-electron and scalar-relativistic (X2C), with density fitting and no counterpoise correction. The functionals are in x2c-TZVPPall with added diffuse functions, and the VV10 and rVV10 terms are evaluated on densities that were converged without them. CCSD(T) is on restricted Hartree–Fock orbitals in x2c-TZVPPall, with a frozen core, and without the empty natural orbitals that MP2 and HSE06 hardly fill. MP2 adds those orbitals and the step to x2c-QZVPPall with diffuse functions, without extrapolating. Whatever the cluster leaves out, such as most of a molecule's binding by dispersion, stays the hybrid's. As a test of the cut, the change from r²SCAN+rVV10 to HSE06-D3(BJ) in the barrier differs by 0.01 eV between cluster and slab, or 1% of that value. In six steps of deposition, ωB97M-V's values on a cluster lay a mean 0.07 eV (6%) from its values on the whole slab in our DFT code, mostly binding more, and 0.19 eV (25%) for one adsorption.", "zero_point_terms": "They are harmonic, from the vibrations of 10 atoms at and around the reacting bonds, with all the others held. DFT's are from central differences of 0.03 Å, which soften the turning of an X–H, so that a free H₂'s or HF's reads up to about 200i cm⁻¹. "}, "known_errors": ["Where 17 saddles from the same search were set against experiments, mostly for small molecules on silicon and metals, r²SCAN+rVV10's energy from the gas was off by 0.38 eV on average (70% of their mean size), and too low in 16. Against seven measured activation energies of eliminations from silanes, halodisilanes and germanes in the gas, r²SCAN+rVV10 with zero-point terms was off by 0.18 eV on average (8%), and missed our mark on the changes between like reactions (0.28 eV off, or about 100% of their mean size). On those molecules ωB97M-V (7%) and CCSD(T) (5%) met our marks. The highest step of one atom's removal didn't predict the measured activation energies of eight whole etches of Si and SiO₂, and missed our mark. Three of those, all by halogens or their atoms, had a stage for which no path to a stable product was found, and the other five were off by 0.8 eV on average (about 80%). These checks, and any counts of repeated searches, are from calculations in our DFT code, another code. The quickest 26 of 28 steps that were searched afresh in both codes had the same sort of outcome, though in one a search found only a part of the path. Their r²SCAN+rVV10 barriers and other energies differed by a mean 0.018 eV (under 2%), and by at most 0.05 eV but for two reaction energies (0.13 and 0.28 eV), whose searches probably found different products. The other 2 weren't compared.", "In a random 44 steps with a whole barrier, a harder search from another seed moved that by a mean 0.04 eV (3%), and lowered no highest saddle by over 0.05 eV, but in two it found only a barrier 0.3 or 0.5 eV (5 or 48%) higher. Of eight with a partial or stray path, it lowered one by 1.05 eV (75% of those barriers' mean). Of 11 with no barrier, it gave a saddle in one. ", "Energies are electronic ones, extrapolated to no smearing, with no zero-point, thermal or entropy terms and no spin–orbit coupling. They hold for this slab and coverage, and the slab's size wasn't varied for this case.", "A surface that earlier steps prepared may not be in its lowest form. "], "reacting_bonds": {"mechanism_searched": "The reacting Si atom gains OH, and the N atom from which it parts gains H.", "site_and_mechanism": "directly", "bonds_to_form": ["Si85–O146", "N94–H147"], "bonds_to_break": ["O146–H147", "Si85–N94"]}, "outcome": "One saddle was found on the path.", "values": [{"quantity": "barrier", "definition": "The energy of the saddle less that of the adsorbed complex. The path itself starts 0.07 eV above the latter, and no barrier between those two was calculated.", "eV": {"r²SCAN+rVV10": 1.41, "CCSD(T) on a cluster": 1.67, "HSE06-D3(BJ)": 1.52, "rev-vdW-DF2": 1.35, "RPBE": 1.44, "ωB97M-V on a cluster": 1.58}, "agreement": "The slab's 3 methods with dispersion span 0.17 eV, or 12% of r²SCAN+rVV10's value.", "zero_point_term_to_add_eV": {"r²SCAN+rVV10": -0.06}}, {"quantity": "saddle's energy from the gas", "definition": "The energy of the saddle less that of the reactants apart. It's negative where the saddle lies below the gas's level.", "eV": {"r²SCAN+rVV10": 0.92, "CCSD(T) on a cluster": 1.25, "HSE06-D3(BJ)": 1.07, "rev-vdW-DF2": 0.91, "RPBE": 1.33, "ωB97M-V on a cluster": 1.15}, "agreement": "The slab's 3 methods with dispersion agree on the sign, and span 0.16 eV, or 17% of r²SCAN+rVV10's value. RPBE, without dispersion, has the same sign as r²SCAN+rVV10.", "zero_point_term_to_add_eV": {"r²SCAN+rVV10": 0.0}}, {"quantity": "reverse barrier", "definition": "The energy of the saddle less that of the path's end.", "eV": {"r²SCAN+rVV10": 1.66, "CCSD(T) on a cluster": 1.95, "HSE06-D3(BJ)": 1.78, "rev-vdW-DF2": 1.62, "RPBE": 2.12, "ωB97M-V on a cluster": 1.86}, "agreement": "The slab's 3 methods with dispersion span 0.16 eV, or 10% of r²SCAN+rVV10's value.", "zero_point_term_to_add_eV": {"r²SCAN+rVV10": -0.06}}, {"quantity": "adsorption energy", "definition": "The energy of the adsorbed complex less that of the reactants apart. It's negative where the gas binds, before it reacts. Only places near the reacting sites were searched.", "eV": {"r²SCAN+rVV10": -0.49, "CCSD(T) on a cluster": -0.43, "HSE06-D3(BJ)": -0.44, "rev-vdW-DF2": -0.44, "RPBE": -0.11, "ωB97M-V on a cluster": -0.44}, "agreement": "The slab's 3 methods with dispersion agree on the sign, and span 0.05 eV, or 10% of r²SCAN+rVV10's value. RPBE, without dispersion, has the same sign as r²SCAN+rVV10.", "zero_point_term_to_add_eV": {"r²SCAN+rVV10": 0.07}}, {"quantity": "reaction energy", "definition": "The energy of the products apart less that of the reactants apart. It's negative where the step releases energy. The surface after was relaxed from this path's end, and may not be in its lowest form.", "eV": {"r²SCAN+rVV10": -0.42, "CCSD(T) on a cluster": -0.44, "HSE06-D3(BJ)": -0.41, "rev-vdW-DF2": -0.47, "RPBE": -0.99, "ωB97M-V on a cluster": -0.42}, "agreement": "The slab's 3 methods with dispersion agree on the sign, and span 0.06 eV, or 14% of r²SCAN+rVV10's value. RPBE, without dispersion, has the same sign as r²SCAN+rVV10.", "zero_point_term_to_add_eV": {"r²SCAN+rVV10": 0.05}}, {"quantity": "reaction energy before anything leaves", "definition": "The energy of the path's end less that of the reactants apart.", "eV": {"r²SCAN+rVV10": -0.74, "CCSD(T) on a cluster": -0.71, "HSE06-D3(BJ)": -0.71, "rev-vdW-DF2": -0.71, "RPBE": -0.79, "ωB97M-V on a cluster": -0.71}, "agreement": "The slab's 3 methods with dispersion agree on the sign, and span 0.03 eV, or 4% of r²SCAN+rVV10's value. RPBE, without dispersion, has the same sign as r²SCAN+rVV10.", "zero_point_term_to_add_eV": {"r²SCAN+rVV10": 0.06}}, {"quantity": "desorption energy of what leaves", "definition": "The energy of the products apart less that of the path's end. It includes the surface's relaxation afterwards, and no barrier to it was searched for.", "eV": {"r²SCAN+rVV10": 0.32, "CCSD(T) on a cluster": 0.27, "HSE06-D3(BJ)": 0.3, "rev-vdW-DF2": 0.24, "RPBE": -0.2, "ωB97M-V on a cluster": 0.29}, "agreement": "The slab's 3 methods with dispersion agree on the sign, and span 0.08 eV, or 25% of r²SCAN+rVV10's value. RPBE, without dispersion, has the opposite sign to r²SCAN+rVV10.", "zero_point_term_to_add_eV": {"r²SCAN+rVV10": -0.01}}], "rate_constants": {"about": "log₁₀ of rates in s⁻¹ over one saddle at one site, by harmonic transition-state theory. Each takes its method's energies, and r²SCAN+rVV10's quantum vibrations of the atoms that the zero-point terms cover, with those under 50 cm⁻¹ raised to that. The spread is that of the methods with dispersion. It isn't the whole error, since tunnelling, other paths, anharmonic motion and the other atoms' entropy are left out. None is given where a barrier is too low for the theory, or from a molecule that the method binds by under 3kT. They haven't been checked against measurements, and aren't rates of growth or etching.", "tables": [{"of": "From the gas over the saddle. It's for a free site and an ideal gas at 1 Torr, and holds while adsorbed molecules mostly desorb again. None is given where they would mostly fill the site.", "rates": [{"celsius": 25, "log10_per_second": {"r²SCAN+rVV10": -13.4, "CCSD(T) on a cluster": -18.9, "HSE06-D3(BJ)": -16.0, "rev-vdW-DF2": -13.3, "RPBE": -20.4, "ωB97M-V on a cluster": -17.2}, "spread_in_decades": 5.6}, {"celsius": 250, "log10_per_second": {"r²SCAN+rVV10": -6.9, "CCSD(T) on a cluster": -10.1, "HSE06-D3(BJ)": -8.4, "rev-vdW-DF2": -6.9, "RPBE": -10.9, "ωB97M-V on a cluster": -9.1}, "spread_in_decades": 3.2}, {"celsius": 600, "log10_per_second": {"r²SCAN+rVV10": -3.4, "CCSD(T) on a cluster": -5.2, "HSE06-D3(BJ)": -4.3, "rev-vdW-DF2": -3.3, "RPBE": -5.7, "ωB97M-V on a cluster": -4.7}, "spread_in_decades": 1.9}]}, {"of": "From the adsorbed complex over the saddle. The molecule can desorb instead, so this doesn't rank gases by how readily they react.", "rates": [{"celsius": 25, "log10_per_second": {"r²SCAN+rVV10": -11.4, "CCSD(T) on a cluster": -15.8, "HSE06-D3(BJ)": -13.1, "rev-vdW-DF2": -10.4, "RPBE": null, "ωB97M-V on a cluster": -14.2}, "spread_in_decades": 5.4}, {"celsius": 250, "log10_per_second": {"r²SCAN+rVV10": -1.9, "CCSD(T) on a cluster": -4.4, "HSE06-D3(BJ)": -2.9, "rev-vdW-DF2": -1.3, "RPBE": null, "ωB97M-V on a cluster": -3.5}, "spread_in_decades": 3.1}, {"celsius": 600, "log10_per_second": {"r²SCAN+rVV10": 3.2, "CCSD(T) on a cluster": 1.7, "HSE06-D3(BJ)": 2.6, "rev-vdW-DF2": 3.5, "RPBE": null, "ωB97M-V on a cluster": 2.2}, "spread_in_decades": 1.8}]}, {"of": "Backwards from the path's end over the saddle. The molecule can desorb instead, so this doesn't rank gases by how readily they react.", "rates": [{"celsius": 25, "log10_per_second": {"r²SCAN+rVV10": -16.6, "CCSD(T) on a cluster": -21.6, "HSE06-D3(BJ)": -18.7, "rev-vdW-DF2": -16.0, "RPBE": null, "ωB97M-V on a cluster": -20.0}, "spread_in_decades": 5.6}, {"celsius": 250, "log10_per_second": {"r²SCAN+rVV10": -5.3, "CCSD(T) on a cluster": -8.1, "HSE06-D3(BJ)": -6.5, "rev-vdW-DF2": -4.9, "RPBE": null, "ωB97M-V on a cluster": -7.2}, "spread_in_decades": 3.2}, {"celsius": 600, "log10_per_second": {"r²SCAN+rVV10": 0.7, "CCSD(T) on a cluster": -1.0, "HSE06-D3(BJ)": 0.0, "rev-vdW-DF2": 1.0, "RPBE": null, "ωB97M-V on a cluster": -0.4}, "spread_in_decades": 2.0}]}]}, "notes": ["Where two minima follow each other on the path, the saddle between them wasn't located. They can differ in conformation or in bonding.", "Si85–N94 parted between intermediate 1 and the path's end, along a rough scan that rose by 0.02 eV at most and stayed below the highest saddle.", "A separate search over sites and conformers found no product of this equation alone that lies more than 0.05 eV below this path's."], "states": {"about": "All of these are r²SCAN+rVV10's, unless a key names another method. An atom's number is its place in the cell, and a bonded neighbour is any atom within about 1.3 times the sum of the covalent radii, which at a saddle can be a mere contact. Energies count from the surface before the step, with any arriving gas far away. An imaginary wavenumber is from DFT's curvature along a direction that the optimiser's model gave, so its size is roughly a lower limit. Stiff vibrations are the harmonic ones above 1300 cm⁻¹, of the atoms around the reacting bonds alone. A slab's gap and edges are those of the whole thin slab at its k-points, surface states and underside included, so they aren't the material's own. Where a molecule has no bound empty level, its LUMO is a state of its box. The dipole is the whole cell's, and is positive where its positive end is on top. Bader's charges are from VASP's smooth valence density, in basins that critic2 found, and in tests lay up to 0.23 e from those of our DFT code (about 6% of Si's, and 10% of H's). ", "in_order": [{"state": "the surface before the step", "is": "a minimum", "lengths_Å": {"Si85–N94": 1.7}, "bonded_neighbours_Å": {"Si85": "F133 1.57, F144 1.58, F142 1.59, N94 1.70", "N94": "Si85 1.70, Si91 1.74, Si88 1.75"}, "bader_charges_e": {"Si85": 3.23, "N94": -2.31}, "gap_eV": {"r²SCAN+rVV10": 4.62, "HSE06-D3(BJ)": 4.99}, "band_edges_from_the_vacuum_eV": {"r²SCAN+rVV10": {"highest_filled": -6.38, "lowest_empty": -1.76}, "HSE06-D3(BJ)": {"highest_filled": -7.04, "lowest_empty": -2.06}}, "dipole_e_Å": -1.03}, {"state": "the arriving gas", "is": "a molecule of H₂O", "lengths_Å": {"O146–H147": 0.96}, "stiff_vibrations_per_cm": [1629, 3778, 3882], "bonded_neighbours_Å": {"O146": "H147 0.96, H148 0.96", "H147": "O146 0.96"}, "bader_charges_e": {"O146": -1.25, "H147": 0.62}, "homo_lumo_gap_eV": {"r²SCAN+rVV10": 7.19, "HSE06-D3(BJ)": 7.95}}, {"state": "the adsorbed complex", "is": "a minimum off the path, the lowest that was found with the gas whole, which may lie at another site", "energy_eV": -0.49, "lengths_Å": {"O146–H147": 0.96, "O146–H128": 1.96, "H147–F136": 2.23}, "stiff_vibrations_per_cm": [1601, 3746, 3850], "bonded_neighbours_Å": {"H128": "N104 1.03", "F136": "Si88 1.60", "O146": "H148 0.96, H147 0.96", "H147": "O146 0.96"}, "bader_charges_e": {"H128": 0.5, "F136": -0.86, "O146": -1.25, "H147": 0.63, "sum over the atoms from the gas": 0.03}, "gap_eV": {"r²SCAN+rVV10": 4.63, "HSE06-D3(BJ)": 5.02}, "dipole_e_Å": -0.74}, {"state": "the path's start", "is": "a minimum", "energy_eV": -0.43, "lengths_Å": {"Si85–O146": 3.45, "N94–H147": 3.26, "O146–H147": 0.96, "Si85–N94": 1.69}}, {"state": "the saddle", "is": "a saddle", "energy_eV": 0.92, "lengths_Å": {"Si85–O146": 1.82, "N94–H147": 1.25, "O146–H147": 1.29, "Si85–N94": 1.88}, "angles_deg": {"H147–O146–Si85": 74, "N94–Si85–O146": 78, "O146–H147–N94": 133, "Si85–N94–H147": 73}, "imaginary_wavenumber_per_cm": 988, "stiff_vibrations_per_cm": [1432, 1816, 3790], "bonded_neighbours_Å": {"Si85": "F133 1.59, F144 1.61, F142 1.65, O146 1.82, N94 1.88", "N94": "H147 1.25, Si88 1.78, Si91 1.79, Si85 1.88", "O146": "H148 0.96, Si85 1.82", "H147": "N94 1.25"}, "bader_charges_e": {"Si85": 3.25, "N94": -2.16, "O146": -1.35, "H147": 0.54}, "gap_eV": {"r²SCAN+rVV10": 4.61, "HSE06-D3(BJ)": 5.02}, "dipole_e_Å": -0.99}, {"state": "intermediate 1", "is": "a minimum", "energy_eV": 0.66, "lengths_Å": {"Si85–O146": 1.68, "N94–H147": 1.04, "O146–H147": 1.88, "Si85–N94": 1.99}}, {"state": "the path's end", "is": "a minimum", "energy_eV": -0.74, "lengths_Å": {"Si85–O146": 1.6, "N94–H147": 1.01, "O146–H147": 3.02, "Si85–N94": 3.54}, "stiff_vibrations_per_cm": [3534, 3873], "bonded_neighbours_Å": {"Si85": "F144 1.57, F133 1.57, F142 1.58, O146 1.60", "N94": "H147 1.01, Si91 1.70, Si88 1.70", "O146": "H148 0.96, Si85 1.60", "H147": "N94 1.01"}, "bader_charges_e": {"Si85": 3.27, "N94": -2.02, "O146": -1.45, "H147": 0.48}, "gap_eV": {"r²SCAN+rVV10": 4.63, "HSE06-D3(BJ)": 5.01}, "dipole_e_Å": -0.43}, {"state": "the surface after the step", "is": "a minimum", "lengths_Å": {"N94–H147": 1.01}, "stiff_vibrations_per_cm": [3558], "bonded_neighbours_Å": {"N94": "H147 1.01, Si91 1.70, Si88 1.70", "H147": "N94 1.01"}, "bader_charges_e": {"N94": -2.01, "H147": 0.47}, "gap_eV": {"r²SCAN+rVV10": 4.61, "HSE06-D3(BJ)": 5.03}, "band_edges_from_the_vacuum_eV": {"r²SCAN+rVV10": {"highest_filled": -6.07, "lowest_empty": -1.47}, "HSE06-D3(BJ)": {"highest_filled": -6.72, "lowest_empty": -1.7}}, "dipole_e_Å": -0.77}, {"state": "the leaving gas", "is": "a molecule of SiHOF₃", "lengths_Å": {"Si85–O146": 1.6}, "stiff_vibrations_per_cm": [3872], "bonded_neighbours_Å": {"Si85": "F144 1.56, F142 1.57, F133 1.57, O146 1.60", "O146": "H148 0.96, Si85 1.60"}, "bader_charges_e": {"Si85": 3.28, "O146": -1.45}, "homo_lumo_gap_eV": {"r²SCAN+rVV10": 8.55, "HSE06-D3(BJ)": 9.34}}]}, "structures": {"about": "Positions in Å of the reacting groups and the atoms that hold them, with the vacuum along +z. The minima and saddles are r²SCAN+rVV10's. The slab is periodic in its plane, so two bonded atoms may be printed a cell apart.", "the path's start": "Si85 2.01 2.94 14.83; Si88 3.96 4.06 13.03; Si91 1.16 5.19 13.03; N94 2.28 3.93 13.48; F133 0.70 3.14 15.66; F142 2.09 1.39 14.50; F144 3.21 3.11 15.86; O146 2.74 6.18 15.78; H147 3.46 5.59 16.03; H148 2.34 6.49 16.60", "the saddle": "Si85 2.12 2.94 15.18; Si88 4.02 4.04 13.05; Si91 1.13 5.17 13.02; N94 2.37 4.07 13.70; F133 0.68 2.71 15.81; F142 2.10 1.55 14.31; F144 3.46 2.47 15.94; O146 2.28 4.58 15.97; H147 2.52 4.77 14.72; H148 3.05 4.64 16.55", "the path's end": "Si85 2.44 2.07 16.31; Si88 3.93 4.04 13.02; Si91 1.14 5.19 13.02; N94 2.25 3.95 13.32; F133 2.45 1.06 17.51; F142 2.14 1.26 14.99; F144 3.88 2.65 16.12; O146 1.36 3.23 16.51; H147 1.80 3.06 13.52; H148 0.78 3.25 17.27"}, "notes_on_the_results": {"doubts": ["The crystal's own narrow channels run straight through the slab, to its held back. Its lowest empty level lies at its back."]}, "run_times": ["search for the lowest product with the learned potential PET-MAD and D3(BJ), 4 runs (143 to 148 atoms): 277 to 757 s each on 16 vCPUs (AMD EPYC).", "relaxations with the learned potential PET-MAD and D3(BJ) (145 atoms): 640 s on 8 vCPUs (AMD EPYC).", "search for the step's paths with the learned potential PET-MAD and D3(BJ) (148 atoms): 1,558 s on 16 vCPUs (Intel Xeon).", "starts for a second search with the learned potential PET-MAD and D3(BJ) (148 atoms): 331 s on 8 vCPUs (AMD EPYC).", "searches for saddles and their ends with a learned potential, and not DFT (148 atoms): 82 s on one shared H100.", "single points on a second search's paths with the learned potential PET-MAD and D3(BJ) (148 atoms): 98 s on 4 vCPUs (AMD EPYC).", "first guesses at the step's saddles with the learned potential PET-MAD and D3(BJ) (148 atoms): 508 s on 16 vCPUs (AMD EPYC).", "relaxations with a learned potential, and not DFT (142 atoms): 37 s on one shared H100.", "checks of the proposed structures with the learned potential PET-MAD and D3(BJ) (148 atoms): 65 s on 8 vCPUs (AMD EPYC).", "single points of a molecule or a capped cluster in HSE06-D3(BJ), ωB97M-V, r²SCAN+rVV10, in a triple-zeta basis, in PySCF, 7 runs (3 to 16 atoms): 12 to 141 s each on 8 vCPUs (AMD EPYC, Intel Xeon).", "CCSD(T) of a molecule or a capped cluster in a triple-zeta basis, with MP2 in a quadruple-zeta one, in PySCF, 4 runs (13 to 16 atoms): 199 to 479 s each on 16 vCPUs (AMD EPYC, Intel Xeon).", "CCSD(T) of a molecule or a capped cluster in a triple-zeta basis, with MP2 in a quadruple-zeta one, in PySCF, 3 runs (3 to 10 atoms): 6 to 42 s each on 8 vCPUs (AMD EPYC, Intel Xeon)."]}